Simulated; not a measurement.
{"formula": "AlSb", "space_group": "F-43m", "property": "the optical frequencies, with the atoms that move in each", "method": {"name": "lattice dynamics at Γ, starting from the crystal as relaxed in r²SCAN+D4", "program": "our DFT code", "run_in": "r²SCAN+D4", "as_run": ["Our DFT code calculated the vibrations at Γ from displacements in r²SCAN+D4, for the relaxed crystal."], "in_general": "The harmonic frequencies at the zone centre of the primitive cell are calculated in the ground state's own method and magnetic order, for a metal or an insulator. They leave out the longitudinal shift, anharmonicity and the rest of the zone, so they can't show that a crystal is stable. Against 15 or more crystals' measurements, r²SCAN's and HSE06's highest frequency was typically 2 or 3% off, more if soft. Our DFT code gives the force constants, or VASP the forces on displaced atoms, from which our own scripts take them. The scripts impose the crystal's symmetry and the acoustic sum rule, and find the modes."}, "notes": ["Our DFT code calculated the vibrations at Γ from displacements in r²SCAN+D4, for the relaxed crystal."], "values": {"lowest_optical_vibration_at_Γ_in_cm⁻¹": 318, "highest_vibration_at_Γ_without_the_longitudinal_shift_in_cm⁻¹": 318}, "structure": {"cell": {"a": 6.157}, "sites": [["Al", "4a", 0, 0, 0], ["Sb", "4c", 0.25, 0.25, 0.25]], "relaxed_in": "r²SCAN+D4", "starting_structure": "a measured one from the Crystallography Open Database"}, "notes_on_the_results": {"notes": ["Optical vibrations at Γ in cm⁻¹: 318 (×3). Its kinetic energy is 82% Al and 18% Sb. In a polar crystal these are the transverse frequencies.", "Each element's frequency in cm⁻¹, if one of its atoms moved in every primitive cell, all in step, with the other atoms held, as a root mean square over sites and directions: Al 288 and Sb 135. The root mean square of all the frequencies at Γ, with the three acoustic ones as zero, is 225 cm⁻¹."]}, "run_times": {"this_calculation": ["Our DFT code, r²SCAN+D4 finite-difference Γ-point phonons with their ground state (2 atoms, 6×6×6 k-mesh): 4 s on 4 vCPUs (Intel Xeon)."]}}